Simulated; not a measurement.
{"formula": "Ni2RhCu", "space_group": "I4/mmm", "property": "plasma frequency and Fermi velocity", "method": {"name": "r²SCAN", "program": "The DFT code and BoltzTraP2 26.3.1", "known_error": "In our tests on 28 metals, its plasma frequencies missed the measured ones by 13% in the median and were mostly too high, most of all in the magnets Fe and FeSn, at 1.7 and 2.6 times the measured."}, "notes": ["BoltzTraP2 interpolated the bands from 15025 irreducible k-points. The sums over the Fermi surface are at 300 K, without spin–orbit coupling. The plasma frequency is Drude's, unscreened. All electrons are taken to have one mean free path λ, which isn't calculated. Correlations that make electrons heavier are left out.", "These are the figures of the magnetic order that is given, and can change much with that order.", "The remaining notes are on the crystal's structure and ground state.", "r²SCAN can give a metal moments that are too large, or that the real one lacks, and can choose the wrong order."], "caution": "The crystal's structure or ground state is in some doubt; see the notes after the results.", "structure": {"cell": {"a": 3.598, "c": 7.221}, "sites": [["Ni", "4d", 0, 0.5, 0.25], ["Rh", "2a", 0, 0, 0], ["Cu", "2b", 0, 0, 0.5]], "relaxed_in": "r²SCAN", "starting_structure": "a calculated one from the Alexandria database"}, "values": {"plasma_frequency_eV": 5.37, "rms_fermi_velocity_1e5_m_per_s": 3.63, "resistivity_times_mean_free_path_1e-16_ohm_m2": 7.42, "lowest_plasma_frequency_eV": 4.35, "highest_plasma_frequency_eV": 5.81, "resistivity_times_mean_free_path_along_best_axis_1e-16_ohm_m2": 6.24, "resistivity_times_mean_free_path_along_worst_axis_1e-16_ohm_m2": 11.9, "spin_polarisation_of_current_percent": 19}, "ground_state": {"method": "r²SCAN", "program": "dft", "energy_above_hull_meV_per_atom": 39, "magnetic_order": "ferromagnetic"}, "notes_on_the_results": {"notes": ["The plasma frequency is 5.81 eV in the ab plane and 4.35 along c, with a root mean square of 5.37.", "The resistivity times λ is 6.24 × 10⁻¹⁶ Ω m² in the ab plane and 11.9 along c, with a harmonic mean of 7.42.", "The mean plasma frequency is 4.13 eV for the majority spin and 3.43 eV for the minority spin, which add in squares. In these sums the two spins have 0.22 and 0.76 states per eV and atom, with root-mean-square velocities of 5.94 and 2.63 × 10⁵ m/s. With one relaxation time, the current's spin polarisation is 19%, in favour of the majority spin.", "The remaining notes are on the crystal's structure and ground state.", "The ground state leaves out spin–orbit coupling, which is strong on Rh, and can change or remove the moments, and with them the order and any gap."]}, "run_times": {"this_property": ["r²SCAN single point with band energies (4 atoms, 4,500 k-points, bands at 153 k-points, spin-polarised): 33 s on 4 vCPUs (AMD EPYC).", "r²SCAN single point with band energies, 39 runs (4 atoms, 4,500 k-points, spin-polarised): from 9 s (bands at 320 k-points) to 21 s (bands at 834 k-points) on 16 vCPUs (AMD EPYC), summing to 9.1 min.", "BoltzTraP2, band interpolation and Boltzmann transport, 4 runs (4 atoms, 12 bands): from 22 s (380 irreducible k-points) to 61 s (2,555 irreducible k-points) on 4 vCPUs (Intel Xeon), summing to 2.2 min.", "BoltzTraP2, band interpolation and Boltzmann transport, 2 runs (4 atoms, 12 bands): 4.8 min (7,266 irreducible k-points) and 21 min (15,025 irreducible k-points) on 32 vCPUs.", "Together these used 16 vCPU-hours."]}}